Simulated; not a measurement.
{"formula": "BiScV2O8", "space_group": "P-3m1", "property": "spin–orbit splittings at the band edges", "method": {"name": "r²SCAN with spin–orbit coupling", "program": "dft", "known_error": "In our tests on 11 semiconductors with no atom heavier than tellurium, r²SCAN's split-off energies were typically 5% under the measured ones (in Carrier and Wei, arXiv:cond-mat/0403409), while its gaps are usually too narrow, and its spin splittings have had only one test against measurement (Sakano et al., arXiv:1205.3005)."}, "notes": ["The bands, and so the gap, were made self-consistent with spin–orbit coupling, with no atom moved.", "The crystal has an inversion, which with time reversal keeps every level twofold, so no band's spins are split.", "The remaining notes are on the crystal's structure and ground state.", "With spin–orbit coupling a gap in r²SCAN is usually too narrow, so it needn't be nearer the real one than the gap without."], "structure": {"cell": {"a": 5.624, "c": 6.443}, "sites": [["Bi", "1a", 0, 0, 0], ["Sc", "1b", 0, 0, 0.5], ["V", "2d", "1/3", "2/3", 0.2072], ["O", "2d", "1/3", "2/3", 0.9558], ["O", "6i", 0.1615, 0.8385, 0.2845]], "relaxed_in": "r²SCAN", "starting_structure": "a calculated one from the Alexandria database"}, "values": {"r²SCAN_gap_without_the_coupling_eV": 3.04, "r²SCAN_gap_with_the_coupling_eV": 2.53, "valence_top_at": "H", "conduction_bottom_at": "A", "valence_spin_splitting_meV": 0, "valence_spin_splitting_coefficient_α_eV_Å": 0, "conduction_spin_splitting_meV": 0, "conduction_spin_splitting_coefficient_α_eV_Å": 0}, "ground_state": {"method": "r²SCAN", "program": "dft", "energy_above_hull_meV_per_atom": 84, "magnetic_order": "none"}, "notes_on_the_results": {"notes": ["Without the coupling, neither edge is a threefold level that lies clear of the other bands, so no split-off energy is given.", "The remaining notes are on the crystal's structure and ground state.", "Without spin–orbit coupling, a wide gap in r²SCAN of an oxide of Bi is typically within about 10% of the measured edge of absorption."]}, "run_times": {"this_property": ["r²SCAN+SOC single point with band energies (12 atoms, 4×4×4 k-mesh, with a search for the band edges over many further k-points): 7 s on 16 vCPUs (AMD EPYC)."]}}